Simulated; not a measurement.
{"formula": "K2ReOBr5", "space_group": "I4mm", "property": "relaxed structure and formation energy", "method": {"name": "r²SCAN+rVV10", "program": "dft"}, "notes": ["A learned potential took the relaxation's first steps, and DFT finished it. No distortion of lower symmetry was looked for, except any that an order of spins or orbitals brings, so the crystal may be unstable against one.", "The values with spin–orbit coupling rest on a further run, with no atom moved. All the others leave it out.", "The hull is built from a list of measured and predicted phases of these elements, in the same method. Most of those were relaxed by a learned potential and then loosely by DFT, which in a few left the potential's cell as it was.", "In our tests the cohesive energies of 22 transition metals missed by 0.4 eV per atom on average, and a compound carries its elements' errors in proportion.", "A label such as Br1 counts that element's sites, in the structure's order.", "The formation energy is relative to bcc K, hcp Re, O₂ molecules and solid Br₂.", "Our list of phases has no other structure of this formula, so none was compared."], "caution": "Some of these results are doubtful; see the notes after them.", "structure": {"cell": {"a": 7.535, "c": 9.045}, "sites": [["K", "4b", 0, 0.5, 0], ["Re", "2a", 0, 0, 0.2247], ["O", "2a", 0, 0, 0.0395], ["Br", "2a", 0, 0, 0.5115], ["Br", "8c", 0.2375, 0.2375, 0.2488]], "relaxed_in": "r²SCAN+rVV10", "before_relaxation": {"source": "a calculated one from the Alexandria database", "space_group": "I4mm", "cell": {"a": 7.748, "c": 9.487}, "sites": [["K", "4b", 0, 0.5, 0], ["Re", "2a", 0, 0, 0.2277], ["O", "2a", 0, 0, 0.048], ["Br", "2a", 0, 0, 0.5037], ["Br", "8c", 0.2332, 0.2332, 0.2489]]}}, "values": {"formation_energy_eV_per_atom": -1.277, "energy_above_hull_meV_per_atom": 68, "cohesive_energy_eV_per_atom": 3.51, "band_gap_eV": 1.03, "gap_is_direct": true, "least_direct_gap_eV": 1.03, "density_g_per_cm3": 4.4, "volume_Å3_per_atom": 28.53, "magnetic_order": "none", "formation_energy_with_spin_orbit_eV_per_atom": -1.271, "band_gap_with_spin_orbit_eV": 0.93, "least_direct_gap_with_spin_orbit_eV": 1.04, "dimensions_of_bonding": 3, "is_polar": true, "nearest_neighbours_Å": {"Re–O": 1.68, "Re–Br": 2.54, "K–Br": 3.49}, "neighbours": {"K": "10 Br (4 at 3.49, 4 at 3.50 and 2 at 3.77 Å)", "Re": "1 O at 1.68 Å and 5 Br (4 at 2.54 and 1 at 2.59 Å) [ReOBr₅ octahedron, uneven bonds, angles 85 to 95°]", "O": "1 Re at 1.68 Å", "Br1": "1 Re at 2.59 Å and 4 K at 3.77 Å", "Br2": "1 Re at 2.54 Å and 4 K (2 at 3.49 and 2 at 3.50 Å)"}, "shortest_distances_of_other_pairs_Å": {"K–O": 3.78}, "lowest_mixture_of_other_formulas": [{"formula": "K2ReBr6", "space_group": "C2/m", "share_of_atoms": 0.667, "formation_energy_eV_per_atom": -1.178, "structure_is_from": "OQMD"}, {"formula": "ReO3", "space_group": "Im-3", "share_of_atoms": 0.148, "formation_energy_eV_per_atom": -1.776, "structure_is_from": "the Materials Project"}, {"formula": "KBr", "space_group": "Fm-3m", "share_of_atoms": 0.111, "formation_energy_eV_per_atom": -1.979, "structure_is_from": "the Materials Project"}, {"formula": "KBr3", "space_group": "Pnma", "share_of_atoms": 0.074, "formation_energy_eV_per_atom": -1.036, "structure_is_by_analogy": true}], "energy_above_that_mixture_meV_per_atom": 68}, "notes_on_the_results": {"notes": ["No moments survive from a start with parallel spins.", "The band gap is direct, at the zone-boundary point k = (0.5, 0.5, 0). Here k is in the reciprocal axes of the conventional cell.", "At its size, the gap in r²SCAN+rVV10 is typically 20 to 40% too narrow, by our tests, and can be under half the real one."], "on_the_method": {"known_error": "On compounds with a large volume per atom in our tests, it missed measured formation enthalpies by 0.06 eV per atom and volumes by 1.7% on average. Its competing phases and elements may have used any of our builds. Put on one zero, their energies agreed within 0.13 meV per atom in nine of ten, but about one magnetic run in fifty ended in another state."}}, "run_times": {"relaxation_and_ground_state": ["The learned potential PET-MAD, first guess at the structure, which DFT may not use (9 atoms): 12 s on 4 vCPUs (AMD EPYC).", "r²SCAN+rVV10 single point, 3 runs (9 atoms): from 12 s (3×3×3 k-mesh) to 25 s (144 k-points) on 4 vCPUs (Intel Xeon), summing to 53 s.", "r²SCAN+rVV10 relaxation (9 atoms, 45 k-points, 7 steps): 39 s on 4 vCPUs (Intel Xeon).", "r²SCAN+rVV10 single point with band energies, 2 runs (9 atoms, 45 k-points): 15 s (bands at 14 k-points) and 28 s (bands at 37 k-points) on 4 vCPUs (Intel Xeon).", "r²SCAN+rVV10+SOC single point with band energies (9 atoms, 3×3×3 k-mesh, bands at 9 k-points): 10 s on 16 vCPUs (Intel Xeon).", "Together these used 12 vCPU-minutes."]}}